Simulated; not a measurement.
{"formula": "CsPmSnS3", "space_group": "P2_1/m", "property": "orbital make-up of the electronic states", "method": {"name": "r²SCAN+rVV10, with Löwdin's projections of the states", "program": "our DFT code", "known_error": "In our tests on 61 crystals, our DFT code and VASP agreed within 0.05 eV on a centre and 1 point on a share nine times in ten, but another choice of orbitals often changes a share by 10 to 60% of itself, and typically moves a centre by 0.1 eV, or by 0.3 for an early metal's d and 0.7 for a metal's p."}, "notes": ["Our DFT code projects the states on free atoms' orbitals, made orthogonal by Löwdin's method, and our own script averages over energy, so counts and shares are approximate.", "A shell's centre is the mean energy of the middle 80% of its filled states, over all its element's atoms, and its marks are the means around their 10% and 90% points. Its count includes its share of the bonds, so a formally empty shell has one too.", "Energies are from the valence-band top, and states are counted down to −17 eV. A shell may have gaps between its marks, so its centre is a mean and needn't be a level. Weight in a distant band can pull a mark far out, and the centre too.", "The shares of the highest filled and the lowest empty state are means over any states that are degenerate with them. Those within 0.3 eV can differ, since a flatter band nearby can outweigh that state.", "The rest of the states lies in shells that aren't named, such as most elements' outer s, or in no orbital, as between the atoms. Most metals' empty p shells aren't projected on, so their neighbours' counts and shares take in part of that weight.", "The empty d shell of Cs isn't projected on, so the other atoms' shares take in part of that weight.", "The d shell of Pm is wide enough to take in part of the neighbours' states, so its weight in the filled states can be too high.", "These states are calculated without spin–orbit coupling, which would split Cs 5p and Sn 5p.", "The remaining notes are on the crystal's structure and ground state.", "Pm is calculated as trivalent, with its 4f electrons held in the core, so their moment and levels are left out. Its PAW file is pslibrary's, regenerated with an added f projector that was set by agreement with VASP.", "The gap in r²SCAN+rVV10 is typically 20 to 30% too narrow, by our tests.", "The ground state's values with spin–orbit coupling are our DFT code's without it, plus the changes that VASP finds in r²SCAN, since our DFT code can't add it with our PAW files that hold 4f electrons in the core."], "structure": {"cell": {"a": 8.838, "b": 4.096, "c": 11.434, "beta": 109.34}, "sites": [["Cs", "2e", 0.2315, 0.25, 0.2662], ["Pm", "2e", 0.6402, 0.25, 0.1488], ["Sn", "2e", 0.1455, 0.25, 0.5636], ["S", "2e", 0.1211, 0.25, 0.7764], ["S", "2e", 0.5881, 0.25, 0.8967], ["S", "2e", 0.6567, 0.25, 0.4045]], "relaxed_in": "r²SCAN+rVV10", "starting_structure": "a calculated one from the Alexandria database"}, "values": {"filled_shells": {"Cs 5p": {"electrons_per_atom": 6.0, "centre_eV": -8.69, "lower_mark_eV": -9.0, "upper_mark_eV": -8.4}, "Pm 5d": {"electrons_per_atom": 1.8, "centre_eV": null, "lower_mark_eV": null, "upper_mark_eV": -1.8}, "Sn 5s": {"electrons_per_atom": 1.6, "centre_eV": -6.05, "lower_mark_eV": -10.9, "upper_mark_eV": -0.6}, "Sn 5p": {"electrons_per_atom": 2.0, "centre_eV": null, "lower_mark_eV": null, "upper_mark_eV": -1.2}, "S 3p": {"electrons_per_atom": 4.8, "centre_eV": -2.41, "lower_mark_eV": -4.1, "upper_mark_eV": -1.3}}, "shares_within_0.3_eV_of_the_valence_band_top_percent": {"S 3p": 49, "Sn 5s": 29, "Sn 5p": 11, "Pm 5d": 4, "the rest": 6}, "shares_within_0.3_eV_of_the_conduction_band_bottom_percent": {"Sn 5p": 51, "S 3p": 15, "Sn 5s": 13, "Pm 5d": 3, "the rest": 18}, "shares_of_the_highest_filled_state_percent": {"S 3p": 53, "Sn 5s": 29, "Sn 5p": 8, "Pm 5d": 4, "the rest": 5}, "shares_of_the_lowest_empty_state_percent": {"Sn 5p": 50, "Sn 5s": 11, "S 3p": 11, "Pm 5d": 3, "the rest": 25}}, "ground_state": {"method": "r²SCAN+rVV10", "program": "our DFT code", "energy_above_hull_meV_per_atom": 27, "magnetic_order_without_4f_moments": "none"}, "notes_on_the_results": {"notes": ["Part of Pm 5d lies far down, among the s bands, which pull its lower mark down to −11.9 eV, and can pull its centre too, which comes out at −3.64 eV, so neither is given as a value.", "Part of Sn 5p lies far down, among the s bands, which pull its lower mark down to −12.0 eV, and can pull its centre too, which comes out at −4.19 eV, so neither is given as a value.", "The highest energy at which Cs 5p holds most of the states is −8.31 eV, and the next band begins 0.85 eV above that."]}, "run_times": {"this_property": ["Our DFT code, r²SCAN+rVV10 single point with density of states (12 atoms, 54 k-points, 588-point k-mesh for the density of states): 66 s on 16 vCPUs (Intel Xeon)."]}}